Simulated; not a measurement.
{"formula": "ReTe2", "space_group": "P-1", "property": "Bader charges", "method": {"name": "r²SCAN+rVV10, with Bader's analysis of the density", "program": "our DFT code", "known_error": "In our tests on over 100 crystals, our DFT code's and VASP's mean charges of an element differed by 0.01 e in the median, and by about 0.3 e at most, in perchlorates, where our DFT code's match a calculation with all the electrons."}, "notes": ["Sites are numbered by element in the order of the structure's list, and are given only where an element's atoms differ by 0.05 e or more.", "A Bader charge is not an oxidation state: in a salt it's usually smaller, and in an alloy it also counts how the atoms share the space.", "Our own script averages the atoms' charges, and gives any maximum of the density on a bond between two like atoms of a non-metal or metalloid to those atoms.", "The values leave out spin–orbit coupling.", "The remaining notes are on the crystal's structure and ground state.", "Without spin–orbit coupling, a narrow gap in r²SCAN+rVV10 of a compound of Sb, Te, Hg or Tl can be too wide as well as too narrow."], "values": {"mean_charges_e": {"Re": 0.26, "Te": -0.13}, "charges_of_unlike_sites_e": {"Te1": -0.1, "Te2": -0.19, "Te3": -0.1, "Te4": -0.11}, "mean_basin_volumes_Å3": {"Re": 16.7, "Te": 30.6}}, "structure": {"cell": {"a": 7.047, "b": 7.173, "c": 7.476, "alpha": 71.29, "beta": 76.75, "gamma": 60.98}, "sites": [["Re", "2i", 0.0109, 0.2981, 0.0035], ["Re", "2i", 0.4241, 0.3204, 0.0112], ["Te", "2i", 0.1128, 0.359, 0.2929], ["Te", "2i", 0.1659, 0.85, 0.185], ["Te", "2i", 0.3411, 0.6799, 0.7449], ["Te", "2i", 0.3784, 0.1228, 0.7865]], "relaxed_in": "r²SCAN+rVV10", "starting_structure": "a calculated one from the Materials Project"}, "ground_state": {"method": "r²SCAN+rVV10", "program": "our DFT code", "energy_above_hull_meV_per_atom": 60, "magnetic_order": "none"}, "run_times": {"this_property": ["Our DFT code, r²SCAN+rVV10 single point with Bader charges (12 atoms, 140 k-points): 20 s on 16 vCPUs (AMD EPYC)."]}}